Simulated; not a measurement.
{"formula": "TlFe2SnO6", "space_group": "P1", "property": "orbital make-up of the electronic states", "method": {"name": "r²SCAN+U (U = 2.5 eV on Fe), with Löwdin's projections of the states", "program": "our DFT code", "known_error": "In our tests on eleven compounds of Cr to Ni, VASP's U, which acts on other orbitals than our DFT code's, gave the d states 1 to 9 points more of the valence edge, in one made the lowest empty state another band's, and moved the d states' centre up by up to 0.4 eV and the anion's p down by up to 0.6 in the five where those were compared, while another choice of orbitals often changes a share by 10 to 60% of itself."}, "notes": ["Our DFT code projects the states on free atoms' orbitals, made orthogonal by Löwdin's method, and our own script averages over energy, so counts and shares are approximate.", "A shell's centre is the mean energy of the middle 80% of its filled states, over all its element's atoms, and its marks are the means around their 10% and 90% points. Its count includes its share of the bonds, so a formally empty shell has one too.", "What a shell has below the lowest energy that is counted, as in the 2s bands of N, O and F, is left out, so its count can be short.", "Energies are from the Fermi level, and states are counted down to −12 eV, or −17 for Tl 6s and Sn 5s. A shell may have gaps between its marks, so its centre is a mean and needn't be a level. Weight in a distant band can pull a mark far out, and the centre too.", "The U lowers the filled states of the shell that it acts on and raises the empty ones, so these figures depend on its size.", "Densities of states are of both spins, and are converged to about 5%, except beside narrow peaks and in dips. Those at the Fermi level are averaged over about 0.1 eV, so beside a steep edge they take in its tail.", "The rest of the states lies in shells that aren't named, such as most elements' outer s, or in no orbital, as between the atoms. Most metals' empty p shells aren't projected on, so their neighbours' counts and shares take in part of that weight.", "These states are calculated without spin–orbit coupling, which would split Sn 5p and Tl 6p.", "The remaining notes are on the crystal's structure and ground state.", "r²SCAN+U can choose the wrong magnetic order, or give one to a crystal that really has none."], "caution": "The crystal's structure or ground state is in some doubt; see the notes after the results.", "structure": {"cell": {"a": 5.339, "b": 5.394, "c": 5.621, "alpha": 91.35, "beta": 117.68, "gamma": 119.36}, "sites": [["Tl", "1a", 0, 0, 0], ["Fe", "1a", 0.4345, 0.2114, 0.6592], ["Fe", "1a", 0.4516, 0.7234, 0.1798], ["Sn", "1a", 0.0278, 0.5127, 0.5457], ["O", "1a", 0.2524, 0.4473, 0.3618], ["O", "1a", 0.2696, 0.3493, 0.8558], ["O", "1a", 0.5046, 0.9109, 0.8633], ["O", "1a", 0.558, 0.1096, 0.3736], ["O", "1a", 0.9123, 0.7988, 0.3689], ["O", "1a", 0.9473, 0.589, 0.8663]], "relaxed_in": "r²SCAN+U (U = 2.5 eV on Fe)", "starting_structure": "a calculated one from the Alexandria database"}, "values": {"filled_shells": {"Tl 6s": {"electrons_per_atom": 0.8, "centre_eV": -7.03, "lower_mark_eV": -8.5, "upper_mark_eV": -4.2}, "Tl 6p": {"electrons_per_atom": 0.7, "centre_eV": -4.92, "lower_mark_eV": -7.1, "upper_mark_eV": -3.0}, "Fe 3d": {"electrons_per_atom": 5.9, "centre_eV": -5.12, "lower_mark_eV": -8.1, "upper_mark_eV": -1.1}, "Sn 5s": {"electrons_per_atom": 0.7, "centre_eV": -7.91, "lower_mark_eV": -9.1, "upper_mark_eV": -5.4}, "Sn 5p": {"electrons_per_atom": 0.9, "centre_eV": -5.49, "lower_mark_eV": -7.6, "upper_mark_eV": -3.6}, "O 2p": {"electrons_per_atom": 5.1, "centre_eV": -4.14, "lower_mark_eV": -7.1, "upper_mark_eV": -2.2}}, "states_at_the_fermi_level_per_eV_per_atom": null, "mean_states_per_eV_per_atom_in_ranges_from_the_fermi_level": {"−1.5 to 0 eV": 0.19, "−0.3 to 0 eV": 0.33, "0 to 0.3 eV": 0.01, "0 to 1.5 eV": 0.22}, "shares_at_the_fermi_level_percent": {"Fe 3d": 86, "O 2p": 10, "Tl 6s": 1, "the rest": 2}, "states_at_the_fermi_level_per_eV_per_atom_of_its_element": null}, "ground_state": {"method": "r²SCAN+U", "program": "our DFT code", "energy_above_hull_meV_per_atom": 125, "magnetic_order": "ferrimagnetic"}, "notes_on_the_results": {"notes": ["No value is given for the states at the Fermi level, since the states vary too steeply with energy there for an average to describe them.", "Within 1.5 eV of the Fermi level the density of states, per eV and atom and averaged over about 0.1 eV, is highest (0.85) at +1.40 eV. Unaveraged, it is under 0.002, as in a gap or a very light band, from about −0.93 to −0.18 eV.", "The remaining notes are on the crystal's structure and ground state.", "The electrons with a U may settle in several states, and this is the lowest that a search found in this cell.", "The crystal comes out as a metal with its U, which suits insulators: a U favours moments, and an order of charges or orbitals that would open a gap can be missed."]}, "run_times": {"this_property": ["Our DFT code, r²SCAN+U single point with density of states (10 atoms, 576 k-points, 3,570-point k-mesh for the density of states, spin-polarised): 7.7 min on 16 vCPUs (Intel Xeon)."]}}